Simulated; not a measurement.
{"formula": "Sb2SeS2", "space_group": "R-3m", "property": "lattice thermal conductivity", "of": {"temperature_K": 300}, "method": {"name": "harmonic phonons by finite displacements in r²SCAN+rVV10", "program": "Our DFT code for the forces and phonopy 4.13 for the interpolation, with our own scripts for the force constants and sums", "known_error": "In our tests of r²SCAN, 11 of 136 crystals with a measured structure had an imaginary mode, and in 7 crystals whose lowest mode was at 20i to 73i cm⁻¹, VASP's lay within 9 cm⁻¹ of it."}, "notes": ["Wavevectors q are in the reciprocal axes of the conventional cell.", "The values leave out spin–orbit coupling.", "The remaining notes are on the crystal's structure and ground state.", "Without spin–orbit coupling, a narrow gap in r²SCAN+rVV10 of a compound of Sb, Te, Hg or Tl can be too wide as well as too narrow.", "With spin–orbit coupling a gap in r²SCAN+rVV10 is usually too narrow, so it needn't be nearer the real one than the gap without."], "values": {"conductivity_W_per_m_K": null}, "structure": {"cell": {"a": 3.938, "c": 28.288}, "sites": [["Sb", "6c", 0, 0, 0.4013], ["Se", "3a", 0, 0, 0], ["S", "6c", 0, 0, 0.2158]], "relaxed_in": "r²SCAN+rVV10", "starting_structure": "a calculated one from the Open Quantum Materials Database"}, "ground_state": {"method": "r²SCAN+rVV10", "program": "our DFT code", "energy_above_hull_meV_per_atom": 76, "magnetic_order": "none"}, "notes_on_the_results": {"notes": ["No conductivity was calculated, since the Boltzmann equation needs every phonon to be real.", "There are imaginary modes at 2 of the 4 wavevectors that were calculated. The lowest calculated mode is 42i cm⁻¹ at q = (0, 1/2, 1). It has 86% of its kinetic energy on Sb, and moves the atoms mostly along c. Sb moves furthest. So the crystal would distort at 0 K, unless zero-point motion prevents it. Heat can make such a structure stable, which harmonic phonons can't show."]}, "run_times": {"this_property": ["Our DFT code, r²SCAN+rVV10 single point (5 atoms, 512 k-points): 10 s on 4 vCPUs (AMD EPYC).", "Our DFT code, r²SCAN+rVV10 single point, 21 runs: from 10 s (5 atoms, 512 k-points) to 23 s (10 atoms, 256 k-points) on 16 vCPUs (AMD EPYC), summing to 5.7 min.", "Our DFT code, r²SCAN DFPT permittivity and Born charges with their ground state (5 atoms, 392 k-points, further k-points of its own for the field's response): 21 s on 16 vCPUs (AMD EPYC).", "phonopy, phonon spectrum and thermal properties from given force constants (5 atoms): 2 s on 4 vCPUs (Intel Xeon).", "phonopy, phonon density of states from given force constants (5 atoms): 2 s on 4 vCPUs (Intel Xeon).", "Together these used 97 vCPU-minutes."]}}